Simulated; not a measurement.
{"formula": "Sb", "space_group": "Imm2", "property": "relaxed structure and formation energy", "method": {"name": "r²SCAN+rVV10", "program": "dft", "known_error": "On elements in our tests, it missed measured volumes by 1.5% on average. Its competing phases and elements may have used any of our builds. Put on one zero, their energies agreed within 0.13 meV per atom in nine of ten, but about one magnetic run in fifty ended in another state."}, "notes": ["A learned potential took the relaxation's first steps, and DFT finished it. No distortion of lower symmetry was looked for, except any that an order of spins or orbitals brings, so the crystal may be unstable against one.", "The values with spin–orbit coupling rest on a further run, with no atom moved. All the others leave it out.", "The hull is built from a list of measured and predicted phases of these elements, in the same method. Most of those were relaxed by a learned potential and then loosely by DFT, which in a few left the potential's cell as it was.", "The states at the Fermi level are averaged over about 0.1 eV.", "A label such as Sb1 counts that element's sites, in the structure's order.", "The formation energy is relative to rhombohedral Sb."], "structure": {"cell": {"a": 4.146, "b": 15.279, "c": 6.4}, "sites": [["Sb", "2a", 0, 0, 0], ["Sb", "2b", 0, 0.5, 0.189], ["Sb", "4d", 0, 0.1696, 0.4815], ["Sb", "4d", 0, 0.2008, 0.9218]], "relaxed_in": "r²SCAN+rVV10", "before_relaxation": {"source": "a calculated one from the Alexandria database", "space_group": "Imm2", "cell": {"a": 4.222, "b": 15.315, "c": 6.49}, "sites": [["Sb", "2a", 0, 0, 0], ["Sb", "2b", 0, 0.5, 0.1913], ["Sb", "4d", 0, 0.1682, 0.4815], ["Sb", "4d", 0, 0.2018, 0.921]]}}, "values": {"formation_energy_eV_per_atom": 0.143, "energy_above_hull_meV_per_atom": 143, "cohesive_energy_eV_per_atom": 2.65, "band_gap_eV": 0.0, "states_at_fermi_level_per_eV_per_atom": 0.19, "unenhanced_sommerfeld_coefficient_mJ_per_K2_per_mol_of_atoms": 0.45, "density_g_per_cm3": 5.98, "volume_Å3_per_atom": 33.78, "magnetic_order": "none", "formation_energy_with_spin_orbit_eV_per_atom": 0.144, "band_gap_with_spin_orbit_eV": 0.0, "states_at_fermi_level_with_spin_orbit_per_eV_per_atom": 0.19, "dimensions_of_bonding": 3, "is_polar": true, "nearest_neighbours_Å": {"Sb–Sb": 2.86}, "neighbours": {"Sb1": "4 Sb (2 at 2.87 and 2 at 3.11 Å)", "Sb2": "2 Sb at 2.87 Å (92° apart)", "Sb3": "3 Sb (1 at 2.86 and 2 at 2.89 Å) [trigonal pyramid]", "Sb4": "4 Sb (1 at 2.86, 2 at 2.89 and 1 at 3.11 Å)"}}, "measured": ["Measured on Sb (R-3m): Sommerfeld coefficient 0.11 mJ/(K²·mol of atoms) (low-temperature heat capacity).", "Measured on Sb (R-3m): Sommerfeld coefficient 0.112 mJ/(K²·mol of atoms) (low-temperature calorimetry).", "Measured on Sb (amorphous): band gap 0.1 eV.", "Measured on Sb (R-3m): cohesive energy 262 kJ/mol (atomisation energy).", "Measured on Sb (R-3m): cohesive energy 264.4 kJ/mol.", "Measured on Sb (R-3m): cohesive energy 2.719 eV per atom (sublimation enthalpy at 298 K).", "Measured on Sb (grey, R-3m): density 6.69 g/cm³.", "Measured on Sb (R-3m): density 6.62 g/cm³ (as-cast).", "Measured on Sb (A7, R-3m): density 6.62 g/cm³.", "Measured on Sb (amorphous, IV explosive): formation enthalpy 2.54 kcal/mol, or 0.11 eV/atom (298 K).", "Measured on Sb (amorphous, IV, explosive): formation enthalpy 2.54 kcal/mol (298 K, relative to crystalline Sb III).", "Measured on Sb (R-3m): volume 30.14 Å³/atom (diffraction).", "Measured on Sb (R-3m): volume 29.99 Å³/atom (78 K, diffraction)."], "notes_on_the_results": {"notes": ["Another structure of this formula, a measured one (COD 9009655) in space group R-3m, whose strongest bonds, judged by their lengths, form layers, lies 143 meV per atom below the crystal. That structure has a formation energy of 0.001 eV per atom and 31.2 Å³ per atom, and is listed with 2 atoms in its primitive cell. On its own mesh of k-points, that structure's gap is zero in r²SCAN+rVV10.", "No moments survive from a start with parallel spins.", "Its electrons could fill whole bands, but these overlap the next by at least 0.83 eV."]}, "run_times": {"relaxation_and_ground_state": ["The learned potential PET-MAD, first guess at the structure, which DFT may not use (6 atoms): 12 s on 4 vCPUs (AMD EPYC).", "r²SCAN+rVV10 single point, 2 runs (6 atoms): 11 s (48 k-points, spin-polarised) and 22 s (480 k-points) on 4 vCPUs (Intel Xeon).", "r²SCAN+rVV10 relaxation, 2 runs (6 atoms): 19 s (200 k-points, 9 steps) and 25 s (480 k-points, 7 steps) on 16 vCPUs (Intel Xeon).", "r²SCAN+rVV10 single point with band energies (6 atoms, 240 k-points, bands at 210 k-points): 15 s on 16 vCPUs (Intel Xeon).", "r²SCAN+rVV10 single point with density of states (6 atoms, 135 k-points, 1,080-point k-mesh for the density of states): 13 s on 16 vCPUs (Intel Xeon).", "r²SCAN+rVV10+SOC single point with density of states (6 atoms, 135 k-points, 1,080-point k-mesh for the density of states): 36 s on 16 vCPUs (Intel Xeon).", "Together these used 32 vCPU-minutes."]}}